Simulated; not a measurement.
{"reaction": "ReO3(OtBu) → ReO3(OH) + Me2C=CH2", "what": "Loss of an alkene from OtBu in (tert-butoxo)trioxorhenium, in the gas", "ligands": {"OtBu": "tert-butoxo", "OH": "hydroxo"}, "about": "Each species is calculated as one uncharged molecule in vacuum, in its lowest form found, whatever its form in a real solid, liquid or vapour. Molecules are chosen to fill series, and some have never been made.", "method": {"program": "The DFT code, in Gaussian basis sets, with all electrons and scalar relativity (X2C).", "structures": "Shapes, conformers and spins were searched with the learned potential OrbMol-v2. The lowest few of each spin were then relaxed in PBE0-D3(BJ), which also gave the harmonic vibrations. That used x2c-TZVPPall on C and H, and the energies' basis on other atoms.", "energies": "Single points on those structures, each with a search for lower electronic states, in x2c-TZVPPall (quadruple zeta from K on) with added diffuse functions, and with no counterpoise correction. Open shells are unrestricted, and so is a singlet where that lowers it. Each species has the spin that is lowest in ωB97M-V, which is the main method. ωB97M(2) is a double hybrid.", "CCSD(T)": "On restricted Hartree–Fock orbitals, in x2c-TZVPPall, plus MP2's change on going to x2c-QZVPPall with added diffuse functions. Hf to Hg instead have cc-pwCVTZ-PP and cc-pwCVQZ-PP, with core potentials. The valence is correlated, with any shells just under it, and the rest is frozen. It isn't extrapolated to a complete basis.", "thermal_terms": "An ideal gas at 1 bar, of rigid rotors with PBE0-D3(BJ)'s unscaled harmonic vibrations. The entropy of modes under about 100 cm⁻¹ is damped by Grimme's formula. Only one conformer counts, so entropies and free energies of floppy molecules are rough. All the methods share these terms, and the spin–orbit shift.", "charges_and_bond_orders": "Intrinsic charges and spin populations come from the DFT code's own form of intrinsic atomic orbitals, and bond orders are Wiberg–Mayer indices in similar orbitals.", "spin_orbit_coupling": "Its shift is that of self-consistent two-component PBE0, in a triple-zeta basis with spin–orbit core potentials on heavy atoms. A light degenerate radical has its first-order lowering instead, and a free F, Cl or Br atom has its hydride's shift plus that lowering (an atom's from the DFT code's built-in PBE atom)."}, "check_against_measurements": "This kind of step is unchecked, as the check had no such case. On 16 measured enthalpies of reductive elimination (of H2, CH4, SiH4 or a halogen, mostly from groups 13 and 14), ωB97M-V is off by a mean of 11 kJ/mol (3.7%), and passes the marks that were set beforehand.", "check_of_the_search": "Of 139 random reactions that were searched again, with 2.5 times the effort and other random starts, 0 of 263 species and 2 of 32 saddles came out over 4 kJ/mol lower. The largest fall in a barrier was 41 kJ/mol (13%). The reaction enthalpies moved by a mean of 0.1 kJ/mol (0.04%). That leaves out 1 whose repeat hadn't ended.", "products_less_reactants": {"enthalpy_at_298_K_kJ_per_mol": {"ωB97M-V": 87.0, "PBE0-D3(BJ)": 93.2, "r²SCAN-D4": 91.5, "ωB97M(2)": 94.2, "CCSD(T)": 89.4}, "agreement": "The 5 values agree on its sign. They span 7 kJ/mol, or 8% of ωB97M-V's.", "its_parts_kJ_per_mol": {"ωB97M-V electronic energy": 97.4, "spin–orbit shift": 0.1, "PBE0-D3(BJ) zero-point energy": -12.8, "heating to 298 K": 2.3}, "PBE0-D3(BJ)_entropy_at_298_K_J_per_mol_K": 181, "ωB97M-V_Gibbs_energy_at_1_bar_kJ_per_mol": {"298 K": 33, "500 K": -6, "700 K": -44}, "D3(BJ)_dispersion's_part_of_PBE0's_value_kJ_per_mol": 16.7}, "barrier": {"path": "One step, in the reactant's spin, in which a hydrogen moves from the alkyl group's second carbon to the ligand's donor atom, whose bond to that group breaks. No other mechanism was searched, and one may be faster.", "no_result": "In 48 tries the learned potential OrbMol-v2 found no saddle point that joins these reactants and products. That doesn't show that there is none."}, "species": [{"species": "ReO3(OtBu)", "name": "(tert-butoxo)trioxorhenium", "formula": "C4H9O4Re", "spin": "singlet", "starts_relaxed": {"by the learned potential": 24, "by DFT, until clearly higher": 3}, "in_PBE0-D3(BJ)": {"bonds_to_the_centre": [{"ligand": "O", "count": 3, "distances_Å": {"Re–O": 1.692}, "bond_order": 1.58, "relaxed_force_constant_N_per_m": 914, "ligand's_intrinsic_charge_e": -0.6}, {"ligand": "OtBu", "count": 1, "distances_Å": {"Re–O": 1.828}, "bond_order": 0.87, "relaxed_force_constant_N_per_m": 490, "ligand's_intrinsic_charge_e": -0.26}], "angles_degrees": {"O–Re–O": [108, 109, 110]}, "centre's_charge_e": {"intrinsic": 2.09, "Bader": 2.95}, "dipole_moment_D": 5.13, "highest_filled_level_eV": -9.26, "orbital_gap_eV": 6.83, "zero_point_energy_kJ_per_mol": 357.1, "entropy_at_298_K_J_per_mol_K": 439, "strongest_harmonic_infrared_bands_[cm⁻¹,km/mol]": [[930, 46], [959, 416], [1019, 384], [1190, 102], [1400, 51]], "atoms_Å": "Re 0.000 0.000 0.000; O -0.458 1.567 0.443; O -0.564 -1.120 1.139; O -0.652 -0.387 -1.514; C 2.268 -2.218 -1.052; C 2.795 -1.143 -0.122; C 2.968 -1.655 1.293; C 4.064 -0.512 -0.657; O 1.826 -0.050 -0.067; H 2.060 -1.809 -2.041; H 1.354 -2.669 -0.657; H 3.010 -3.011 -1.156; H 2.025 -2.038 1.686; H 3.325 -0.860 1.947; H 3.697 -2.467 1.305; H 3.901 -0.115 -1.660; H 4.390 0.300 -0.007; H 4.857 -1.259 -0.704"}}, {"species": "ReO3(OH)", "name": "hydroxotrioxorhenium", "formula": "HO4Re", "spin": "singlet", "starts_relaxed": {"by the learned potential": 24, "by DFT, until clearly higher": 3}, "in_PBE0-D3(BJ)": {"bonds_to_the_centre": [{"ligand": "O", "count": 3, "distances_Å": {"Re–O": 1.689}, "bond_order": 1.6, "relaxed_force_constant_N_per_m": 931, "ligand's_intrinsic_charge_e": -0.59}, {"ligand": "OH", "count": 1, "distances_Å": {"Re–O": 1.857}, "bond_order": 0.82, "relaxed_force_constant_N_per_m": 467, "ligand's_intrinsic_charge_e": -0.34}], "angles_degrees": {"O–Re–O": [107, 109, 110]}, "centre's_charge_e": {"intrinsic": 2.11, "Bader": 2.95}, "dipole_moment_D": 3.23, "highest_filled_level_eV": -9.75, "orbital_gap_eV": 6.86, "zero_point_energy_kJ_per_mol": 61.0, "entropy_at_298_K_J_per_mol_K": 331, "strongest_harmonic_infrared_bands_[cm⁻¹,km/mol]": [[144, 123], [705, 226], [1030, 373], [1078, 24], [3872, 237]], "atoms_Å": "Re 0.000 0.000 0.000; O -0.321 -1.329 -0.992; O -1.431 0.871 0.212; O 0.587 -0.521 1.494; O 1.309 1.077 -0.760; H 1.178 1.482 -1.623"}}, {"species": "Me2C=CH2", "name": "isobutene", "formula": "C4H8", "smiles": "C=C(C)C", "spin": "singlet"}], "run_times": ["search over shapes, conformers and spins, with the learned potential OrbMol-v2, 3 runs (6 to 18 atoms): 18 to 83 s each on 4 vCPUs (AMD EPYC, Intel Xeon).", "PBE0-D3(BJ) relaxations and vibrations, in the DFT code (18 atoms): 870 s on 8 vCPUs (AMD EPYC).", "single points in four functionals, with PBE0's charges and bond orders, in the DFT code (18 atoms): 216 s on 8 vCPUs (AMD EPYC).", "PBE0-D3(BJ) relaxations and vibrations, in the DFT code, 2 runs (6 to 12 atoms): 16 to 390 s each on 4 vCPUs (AMD EPYC).", "single points in four functionals, with PBE0's charges and bond orders, in the DFT code, 2 runs (6 to 12 atoms): 53 to 70 s each on 4 vCPUs (AMD EPYC).", "PBE0 single points without and with spin–orbit coupling, in the DFT code (18 atoms): 23 s on 8 vCPUs (AMD EPYC).", "CCSD(T) in a triple-zeta basis, and MP2 in a quadruple-zeta one, in the DFT code (18 atoms): 560 s on 32 vCPUs (AMD EPYC).", "PBE0 single points without and with spin–orbit coupling, in the DFT code, 2 runs (6 to 12 atoms): 4 to 10 s each on 4 vCPUs (AMD EPYC).", "CCSD(T) in a triple-zeta basis, and MP2 in a quadruple-zeta one, in the DFT code, 2 runs (6 to 12 atoms): 16 to 52 s each on 8 vCPUs (AMD EPYC).", "search for the saddle point, with the learned potential OrbMol-v2 (18 atoms): 1,038 s on 4 vCPUs (AMD EPYC)."]}